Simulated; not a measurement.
{"formula": "ZnGa2Se4", "space_group": "P-42m", "property": "point defect", "of": {"defect": "Si on Ga's site"}, "method": {"name": "r²SCAN supercell at one k-point, searched from several starting structures in PBEsol, corrected for its size, and set against HSE06's band edges", "program": "VASP 6.6.1, with our DFT code for the band edges and the permittivity, and pydefect 0.10.1 for the correction"}, "notes": ["Charges from +1 to −1 were calculated, in a supercell of 56 atoms whose images lie 11.3 Å apart. There, at one mean-value k-point, away from Γ, VASP relaxed eleven defect structures with PBEsol, and then, with r²SCAN, the best at each charge that the defect held. A relaxation stops, often at its first step in the second functional, once it is predicted to gain under 4 meV more in the first or 8 meV in the second, and that gain is counted. One that runs out of steps may have up to 50 meV left. The size correction (after Kumagai and Oba) uses a static permittivity of 9.9 to 10.2 by axis.", "Only the nearest neighbours are listed, so longer bonds may be left out.", "The remaining notes are on the crystal's structure and ground state.", "The gap in r²SCAN is typically 20 to 30% too narrow, by our tests."], "caution": "The crystal's structure or ground state is in some doubt; see the notes after the results.", "structure": {"cell": {"a": 5.463, "c": 5.635}, "sites": [["Zn", "1a", 0, 0, 0], ["Ga", "2f", 0.5, 0, 0.5], ["Se", "4n", 0.2659, 0.2659, 0.2394]], "relaxed_in": "r²SCAN", "starting_structure": "a calculated one from the Alexandria database"}, "values": {"host_band_gap_eV": 2.17, "stable_charges": [1, 0], "transition_levels": [{"charges": "+1/0", "above_valence_band_eV": 2.15, "below_conduction_band_eV": 0.02, "kind": "shallow donor"}], "formation_energy_with_fermi_level_at_valence_band_top_eV": {"+1": -0.79, "0": 1.36, "-1": 3.81}, "formation_energy_with_fermi_level_in_mid_gap_eV": 0.3, "growth_for_these_energies": {"favours_the_defect": "most", "chemical_potentials_from_elements_at_0_K_eV": {"Si": 0.0, "Ga": -0.66}, "in_equilibrium_with": ["elemental Si", "solid ZnSe from the Materials Project", "solid SiSe₂ from the Materials Project"]}}, "ground_state": {"method": "r²SCAN", "program": "our DFT code", "energy_above_hull_meV_per_atom": 9, "magnetic_order": "none"}, "notes_on_the_results": {"notes": ["Aligned by the mean electrostatic potential, HSE06's valence-band top lies 0.29 eV below r²SCAN's, and its conduction-band bottom 0.22 eV above r²SCAN's, whose gap is 1.67 eV with the supercell's settings. Unless it is said below, a deep level stays put while those edges move, so its depth changes by that edge's shift.", "The level (+1/0) is shallow: no deeper state of its electron was found by a search that began in PBEsol, and a hydrogen-like model with a calculated band mass of 0.17 free-electron masses binds it by roughly 0.023 eV. No negative state was found to be stable in the gap (though the crossing (+1/−1) lies only 0.13 eV inside the conduction band).", "At a charge of +1, it has 4 Se at 2.31 Å, where Ga had 4 Se at 2.43 Å.", "At a charge of −1 it or the atoms near it can rearrange, but the best such structure that was found misses being stable by 0.28 eV where it comes nearest: it has 4 Se at 2.52 to 2.66 Å, where Ga had 4 Se at 2.43 Å, and lies 0.3 Å off the site.", "With the Fermi level less than 0.79 eV above the valence-band top its energy is below zero, so it would form until it had pushed the Fermi level back.", "The remaining notes are on the crystal's structure and ground state.", "The crystal lies 9 meV per atom above another structure of this formula, one from the Materials Project in space group I-4."], "on_the_method": {"known_error": "Twenty donors' levels were 0.15 eV from measured ones on average, but the seven deeper than 0.1 eV were 0.4 off and the worst 1.4; formation energies were 0.5 eV off for Schottky and Frenkel pairs, nearly all in halides, and a like calculation of neutral oxygen vacancies was 0.8 eV off."}}, "run_times": {"this_property": ["Our DFT code, r²SCAN single point (7 atoms, 54 k-points): 7 s on 4 vCPUs (Intel Xeon).", "Our DFT code, HSE06 single point with band energies, 2 runs (7 atoms, 54 k-points, bands at 1 k-point): 20 to 42 s each on 16 vCPUs.", "Our DFT code, r²SCAN single point with band energies (7 atoms, 108 k-points, bands at 4 k-points): 8 s on 4 vCPUs (Intel Xeon).", "Our DFT code, r²SCAN DFPT Γ-point phonons, permittivity and Born charges with their ground state (7 atoms, 5×5×5 k-mesh, further k-points of its own for the field's response): 29 s on 16 vCPUs (AMD EPYC).", "pydefect, finite-size charge corrections, 13 runs: 1 to 3 s each on 4 vCPUs (AMD EPYC), summing to 28 s.", "Its runs, timed or not, include those on the perfect crystal, and any on an element, but not those behind its hull of competing phases."]}}